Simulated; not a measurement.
{"formula": "C18H18Bi2Br6S4", "space_group": "P-1", "property": "effective masses", "method": {"name": "r²SCAN+rVV10 without spin–orbit coupling or phonons, as the bare bands' conductivity masses, averaged over each edge's carriers at 300 K", "program": "The DFT code and BoltzTraP2 26.3.1"}, "notes": ["A carrier's mass is the harmonic mean over directions.", "The distance to the next band is the least at one k-point, among the states within 0.1 eV of the edge.", "Spin–orbit coupling on its heavy atoms can change the masses markedly.", "Values are capped at 50 mₑ. A heavier mass is only rough, and the interpolation's noise can make it far too light.", "Coordinates of k are in the reciprocal axes of the conventional cell.", "The remaining notes are on the crystal's structure and ground state.", "Without spin–orbit coupling, the gap in r²SCAN+rVV10 of a compound of Pb, Bi or Po can be far wider than the real one, as it is in PbTe and Bi₂Te₃.", "With spin–orbit coupling a gap in r²SCAN+rVV10 is usually too narrow, so it needn't be nearer the real one than the gap without."], "caution": "Some of these results are doubtful; see the notes after them.", "structure": {"cell": {"a": 6.908, "b": 9.369, "c": 11.502, "alpha": 90.81, "beta": 95.22, "gamma": 109.85}, "sites": [["Bi", "2i", 0.2014, 0.4535, 0.3925], ["C", "2i", 0.0111, 0.2019, 0.1506], ["C", "2i", 0.0657, 0.2294, 0.0372], ["C", "2i", 0.0952, 0.1104, 0.2201], ["C", "2i", 0.1951, 0.591, 0.888], ["C", "2i", 0.2084, 0.1734, 0.9951], ["C", "2i", 0.2383, 0.0541, 0.1778], ["C", "2i", 0.2433, 0.0235, 0.6507], ["C", "2i", 0.2984, 0.086, 0.0648], ["C", "2i", 0.4402, 0.0262, 0.0202], ["H", "2i", -0.003, 0.2946, 0.981], ["H", "2i", 0.0474, 0.5081, 0.905], ["H", "2i", 0.251, 0.1968, 0.9072], ["H", "2i", 0.2687, 0.1398, 0.6266], ["H", "2i", 0.2806, 0.6536, 0.9679], ["H", "2i", 0.2887, 0.535, 0.8474], ["H", "2i", 0.3013, 0.9834, 0.232], ["H", "2i", 0.3062, 1.0224, 0.7408], ["H", "2i", 0.3162, -0.0313, 0.5928], ["S", "2i", 0.0348, 0.0796, 0.3661], ["S", "2i", 0.1523, 0.7194, 0.7833], ["Br", "2i", 0.0139, 0.3393, 0.619], ["Br", "2i", 0.3914, 0.5876, 0.2058], ["Br", "2i", 0.4718, 0.6849, 0.5541]], "relaxed_in": "r²SCAN+rVV10", "starting_structure": "a measured one from the Crystallography Open Database"}, "values": {"electron_mass_mₑ": 1.5, "electron_masses_by_direction_mₑ": {"at 21° from [1−1−1]": 0.67, "at 20° from [111]": 1.9, "at 18° from [01−1]": 31}, "electron_mass_within_layers_mₑ": 1.0, "electron_density_of_states_mass_mₑ": 2.9, "effective_density_of_conduction_states_at_300_K_per_cm3": 1.2e+20, "conduction_bottom_at": "near k = (−0.02, 0.33, 0.19)", "distance_to_the_next_conduction_band_eV": 0.1, "hole_mass_mₑ": 3.4, "hole_masses_by_direction_mₑ": {"at 10° from [1−1−1]": 1.2, "at 21° from the normal to the bc plane": 14, "at 21° from [11−1]": "over 50"}, "hole_mass_within_layers_mₑ": 2.3, "hole_density_of_states_mass_mₑ": 8.0, "effective_density_of_valence_states_at_300_K_per_cm3": 5.7e+20, "valence_top_at": "zone-boundary point k = (0.5, −0.5, 0)", "distance_to_the_next_valence_band_eV": 0.35}, "ground_state": {"method": "r²SCAN+rVV10", "program": "dft", "energy_above_hull_meV_per_atom": 139, "magnetic_order": "none"}, "notes_on_the_results": {"notes": ["Holes, whose edge lies at the zone-boundary point k = (0.5, −0.5, 0): 1.23 mₑ at 10° from [1−1−1], 13.8 at 21° from the normal to the bc plane and 130 at 21° from [11−1], with a harmonic mean of 3.36. Within the layers the mass runs from 1.23 mₑ at 9° from [1−1−1] to 13.9 at 17° from the normal to the bc plane, with a harmonic mean of 2.26. Their density-of-states mass, with all bands and valleys, is 8.03 mₑ. At the edge's own wavevector, the next band lies 0.50 eV lower. Among the states within 0.1 eV of the edge, that vertical distance falls to about 0.35 eV."], "on_the_method": {"known_error": "We have no test on bands as narrow as its holes', whose masses depend strongly on the functional, and whose real carriers often hop as small polarons."}}, "run_times": {"this_property": ["r²SCAN+rVV10 single point with band energies, 6 runs (48 atoms, 18 k-points): from 9 s (bands at 2 k-points) to 2.2 min (bands at 263 k-points) on 16 vCPUs, summing to 5.2 min.", "BoltzTraP2, band interpolation and Boltzmann transport (48 atoms, 5 bands, 558 irreducible k-points): 5 s on 4 vCPUs (AMD EPYC).", "Together these used 84 vCPU-minutes."]}}